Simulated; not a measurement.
{"formula": "Li2TaNbO6", "space_group": "R3", "property": "point defect", "of": {"defect": "Tm on Li's site", "site": ["Li", "3a", 0, 0, 0]}, "method": {"name": "r²SCAN supercell at one k-point, searched from several starting structures in PBEsol, relaxed in VASP, given its energies by single points in our DFT code, corrected for its size, and set against HSE06's band edges, with VASP's changes of energy in a larger supercell of 190 atoms, with the 4f electrons of Tm held in the core, as many as Tm³⁺ has", "program": "VASP 6.6.1 for the supercells' structures, with our DFT code for their energies, our DFT code for the band edges and the permittivity, and pydefect 0.10.1 for the correction", "known_error": "This sort of defect wasn't checked systematically, but donors' levels deeper than 0.1 eV were 0.4 eV from measured ones on average, and anion vacancies' 0.6 eV; any level at which the 4f shell of Tm gains or loses an electron is missing, and so is any charge that needs one; formation energies were 0.5 eV off for Schottky and Frenkel pairs, nearly all in halides, and a like calculation of neutral oxygen vacancies was 0.8 eV off; those tests had no larger supercell. All those tests but the oxygen vacancies' had VASP's energies for the supercells, and not our DFT code's. The cells weren't relaxed again in our DFT code, which would usually change the energies only slightly. A capture's relaxation and emission peak are more sensitive to that."}, "notes": ["The 4f electrons of Tm are held in the core, so any band edge, level or trapping that they would bring is left out.", "The remaining notes are on the crystal's structure and ground state.", "In a wide-gap oxide of Ti, V, Nb, Ta, Mo or W, the gap in r²SCAN is typically 0 to 15% below the measured edge of absorption, by our tests."], "caution": "Some of these results are doubtful; see the notes after them.", "structure": {"cell": {"a": 5.136, "c": 13.84}, "sites": [["Li", "3a", 0, 0, 0], ["Li", "3a", 0, 0, 0.4965], ["Ta", "3a", 0, 0, 0.7152], ["Nb", "3a", 0, 0, 0.2159], ["O", "9b", 0.0456, 0.3437, 0.7814], ["O", "9b", 0.0466, 0.7029, 0.2817]], "relaxed_in": "r²SCAN", "starting_structure": "an ordered model of a disordered alloy, made by putting other elements into a structure from the Materials Project or the Crystallography Open Database and relaxing it with the learned potential PET-OMat"}, "values": {"host_band_gap_eV": 5.1, "stable_charges": [2, 1, 0], "further_charges_may_be_stable": true, "transition_levels": [{"charges": "+2/+1", "above_valence_band_eV": 4.41, "below_conduction_band_eV": 0.69, "kind": "electron localised at the defect"}, {"charges": "+1/0", "above_valence_band_eV": null, "below_conduction_band_eV": null}], "formation_energy_with_fermi_level_at_valence_band_top_eV": {"+2": -6.6, "+1": -2.19, "0": null}, "formation_energy_with_fermi_level_in_mid_gap_eV": -1.5, "growth_for_these_energies": {"favours_the_defect": "most", "chemical_potentials_from_elements_at_0_K_eV": {"Tm": -5.25, "Li": -1.74}, "in_equilibrium_with": ["solid LiTaO₃ from the Materials Project", "solid LiNbO₂ from the Materials Project", "solid TmNbO₄ from the Materials Project"]}, "unpaired_electrons_outside_4f_shells": {"+2": 0, "+1": 1}, "capture_of_a_carrier": {"charge_before": 1, "captures": "hole", "zero_phonon_line_eV": 4.41, "relaxation_energy_eV": 0.85, "mean_phonon_energy_meV": 91, "huang_rhys_factor": 9.3, "classical_barrier_to_nonradiative_capture_eV": 3.74, "emission_peak_if_radiative_eV": 3.56, "emission_width_at_300_K_eV": 0.67}}, "ground_state": {"method": "r²SCAN", "program": "our DFT code", "energy_above_hull_meV_per_atom": 2, "magnetic_order": "none"}, "notes_on_the_results": {"notes": ["Charges from +2 to 0 were calculated, in a supercell of 80 atoms whose images lie 10.3 Å apart. There, at one mean-value k-point, away from Γ, VASP relaxed 20 defect structures with PBEsol, and then, with r²SCAN, the best at each charge that the defect held. A relaxation stops, often at its first step in the second functional, once it is predicted to gain under 4 meV more in the first or 8 meV in the second, and that gain is counted. One that runs out of steps may have up to 50 meV left. The size correction (after Kumagai and Oba) uses a static permittivity of 29 to 41 by axis. Each of two sites of Li had its own search through the charges. The numbers here are for the site Li1, on which the defect costs least in PBEsol at a charge of +2.", "Aligned by the mean electrostatic potential, HSE06's valence-band top lies 0.72 eV below r²SCAN's, and its conduction-band bottom 0.34 eV above r²SCAN's, whose gap is 4.03 eV with the supercell's settings. These values leave out spin–orbit coupling, which narrows the ground state's gap by 0.07 eV. Unless it is said below, a deep level stays put while those edges move, so its depth changes by that edge's shift.", "The formation energies and levels are from single points in our DFT code with r²SCAN, at the same k-point, on the structures that VASP relaxed: the perfect cell's and the defect's at a charge of +2, and also as the trapped electron distorts it. The elements' energies are our DFT code's too, as the chemical potentials are. The structures, the spins, the orbitals that decide which states count, the band masses, the changes in the larger supercell and the relaxation that follows a capture are VASP's. So are r²SCAN's own gap and band edges above, and the energy by which the perfect crystal traps a carrier, which therefore compares only roughly with the energies here. Any other structure's energy is VASP's, plus the two codes' difference at the nearest of those charges. Our DFT code holds the 4f electrons of Tm in the core too, with an f projector that was set by agreement with VASP.", "With r²SCAN, VASP also relaxed the states that are stable or nearly so in a larger supercell, of 190 atoms whose images lie 13.7 Å apart, and corrected them likewise. That changed their energies by +0.15 eV at +2 and +0.03 eV at +1 with the electron trapped. The results include those changes, while the structures, the relaxation that follows a capture and any other state's energy are the first cell's. Counting from the valence-band top, the first cell alone gave (+2/+1) at 4.53 eV; (+1/0) not settled. A still larger cell might move (+2/+1) and the formation energy by up to as much again, either way.", "At the level (+2/+1) the electron is localised on a single Nb (one with 6 O neighbours). Its energy is taken from the orbital that it fills, in the distorted cell with that orbital empty, since r²SCAN would spread it out, and moves with the conduction-band bottom from r²SCAN to HSE06. The level (+1/0) isn't given: a further electron may well be held like the one before it, but this method can't show how deeply. It isn't known whether the defect can turn negative.", "At a charge of +2, it has 6 O at 2.13 to 2.32 Å, where Li had 6 O at 2.05 to 2.24 Å, and lies 0.3 Å off the site. At a charge of +1 the defect has the localised electron. 72% of its orbital is on one Nb. The Nb's 6 bonds to O, of 1.90 to 2.12 Å, lengthen by between 0.01 and 0.11 Å.", "These energies put the crystal 2 meV per atom above its competing phases of other formulas, which is within the functional's error, so it is taken as level with them, which narrows the chemical potentials' range or fixes them.", "At a charge of +1 the defect can capture a hole from the valence-band top, which frees 4.41 eV. The atoms then move, by 1.5 amu^½ Å in mass-weighted distance, and give 0.85 eV to phonons, so the emission peaks at 3.56 eV. Of that relaxation, 0.35 eV is the correction for the cell's size, mostly for the ions' polarisation beyond it. The motion and its forces are only those within the cell. By the forces that set off that motion, the phonons' mean energy is 91 meV, and so the Huang–Rhys factor is 9.3. That makes the band 0.65 eV wide at half its height in the cold, and 0.67 eV at 300 K. The two states' parabolas cross 3.7 eV up, which is the classical barrier to capture without light. Any error in HSE06's gap passes into these energies. Stiff modes rule the phonons' mean energy, so the Huang–Rhys factor is a lower bound. This isn't the light of a transition within Tm's own d or f shells, which wasn't calculated. The hole is taken from its band's edge, though by this method it first traps itself in this crystal, by 0.75 eV, which would lower the zero-phonon line by as much. In our tests in GaN, this method's emission peaks were 0.15 to 0.9 eV too low.", "The levels on the other site are only for information, and are from r²SCAN's energies in the first supercell, counted from HSE06's valence-band top. On Li2 it costs 0.02 eV more in mid-gap, and has (+2/+1) at 4.41 eV; (+1/0) not settled. So a lower state on another site may have been missed.", "By this method an electron also traps itself in the perfect crystal, by 0.50 eV, so no more than the rest of its depth binds it to the defect.", "These numbers aren't settled, and are only for information. With the Fermi level at the valence-band top, the formation energy came out at 2.90 eV or less at a charge of 0. A bound isn't a run's energy, but that of the next charge with a weakly bound carrier added.", "O₂ is taken as no richer than at 1000 K and 1 bar, and all else is at 0 K. With the Fermi level less than 3.30 eV above the valence-band top its energy is below zero, so it would form until it had pushed the Fermi level back.", "Only the nearest neighbours are listed, so longer bonds may be left out. An element's sites are numbered in the order in which the structure lists them. In such a compound of Nb and Ta, HSE06's gap may be too wide as well as too narrow, and the levels' depths err with it. The edges' error also passes into the formation energies of charged states, and of those with a shallow or localised carrier."]}, "run_times": {"this_property": ["Our DFT code, r²SCAN single point, 2 runs: 5 s (10 atoms, 98 k-points) and 13 s (80 atoms, 1 k-point) on 4 vCPUs.", "Our DFT code, r²SCAN single point, 2 runs (80 atoms, 1 k-point, charged cell): 10 s each on 16 vCPUs (Intel Xeon).", "Our DFT code, HSE06 single point with band energies (10 atoms, 4×4×4 k-mesh, bands at 6 k-points): 18 s on 16 vCPUs (AMD EPYC).", "Our DFT code, r²SCAN single point with band energies, 2 runs (10 atoms, 6×6×6 k-mesh): 12 s (bands at 4 k-points) and 20 s (bands at 18 k-points) on 4 vCPUs (Intel Xeon).", "Our DFT code, r²SCAN DFPT Γ-point phonons, permittivity and Born charges with their ground state (10 atoms, 98 k-points, further k-points of its own for the field's response): 14 s on 16 vCPUs (AMD EPYC).", "pydefect, finite-size charge corrections, 25 runs: 2 to 4 s each on 4 vCPUs (AMD EPYC), summing to 66 s.", "Its runs, timed or not, include those on the perfect crystal, and any on an element, but not those behind its hull of competing phases."]}}